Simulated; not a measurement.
{"subject": "Diffusion of one Ag adatom on Cu(100) under 3% of biaxial compression", "series": ["Adatoms on Cu(100) under 3% of biaxial compression, in which the adatom changes", "Ag adatoms on Cu(100), under strain, in which the biaxial strain changes"], "substrate": "The cell has Cu₈₀ and one adatom, in 9.77 × 9.77 Å at 90°, and is 22.6 Å high. It was cut from the fcc crystal (a = 3.561 Å in r²SCAN+rVV10), with close-packed rows along x, and its lowest 32 atoms are held. The clean slab was relaxed in each semilocal method, also from one random shake, which found nothing lower by over 0.02 eV. No other reconstruction was tried, whatever the real face does.", "method": {"r²SCAN+rVV10": "Plane-wave PAW in the DFT code, with a cutoff of 450 eV (the middle of a smooth one), 3 × 3 k-points centred on Γ, Gaussian smearing of 0.15 eV extrapolated to zero, and a dipole correction. Sites and saddles were run without spin, unless a test of each found a lower magnetic state. Each site and saddle is converged to 0.03 eV/Å on DFT's own forces, and each saddle's DFT curvature along its path is negative or nearly zero, unless a doubt says otherwise. Forces had an SCF tolerance of 1e-6 eV an atom, which is looser than the default. Each energy had the default, and the program's search for lower electronic states.", "PBEsol": "Converged in the same way at its own lattice constant (+0.1%), with a cutoff of 420 eV. Its points began at r²SCAN+rVV10's, and it had no search of its own for other sites or paths.", "RPBE": "Converged in the same way at its own lattice constant (+3.2%), with a cutoff of 420 eV. Its points began at r²SCAN+rVV10's, and it had no search of its own for other sites or paths.", "search": "The learned potential PET-MAD-S v1.6.0, corrected to this case's 6 r²SCAN+rVV10 points, proposed the structures. From 3 unlike places it found 1 site and traced 1 path between sites, and 2 exchanges with one surface atom, of which DFT followed the lowest if it came within about 0.6 eV of the hops. Every energy here is DFT's, but which sites a saddle joins, and the stability of each point in other directions, rest on that corrected potential. An exchange that DFT didn't follow can still end far below the adatom's lowest site.", "left_out": "The energies have no zero-point or thermal part, and no spin–orbit coupling. The cell is neutral, and the surface has no defects but those named."}, "known_errors": ["No measurement on a strained, capped, alloyed or partly covered metal was compared. Against 87 measured barriers on flat faces, mostly of metals, r²SCAN+rVV10's median error is 26% (0.08 eV), more often too high than too low, which misses our mark of 20%. Between cases that share an adatom or a substrate and differ by over 0.1 eV, it has the right order in 169 of 186 pairs, with a mean error of 47% of the mean difference. The measurements have errors too, and those of different laboratories sometimes differ severalfold. On the 67 that all three have, the median errors are 25% in r²SCAN+rVV10, 26% in PBEsol and 19% in RPBE.", "Against 26 measured adsorption energies of metal atoms, nearly all on metals, r²SCAN+rVV10's median error is 26% (0.53 eV; always guessing the measured median gives 15%), and it binds too strongly in 21. That misses our mark of 10%.", "A harder search from other starts, begun on another potential, was made for 24 random cases of this sort. It changed none of 31 barriers by over 0.03 eV, and 2 more had a value in only one of the searches. Rearranged structures are only met by chance, and it met one over 0.1 eV below the usual search's lowest in 1 of those cases. In one its lowest site was 1.6 eV (20%) higher.", "In 15 random cases on flat metals, two more layers with a finer k-mesh and more vacuum changed barriers by a mean of 0.01 eV (2% of their mean size) and at most 0.03 eV, and adsorption energies by a mean of 0.04 eV (1% or less of their mean size) and at most 0.14 eV. In 1 case the larger cell gave no barrier. In one more the two cells' lowest sites were unlike structures, 2.8 eV apart.", "In 11 random cases on flat metals, a wider cell changed barriers by a mean of 0.01 eV (3% of their mean size) and at most 0.07 eV, and adsorption energies by a mean of 0.04 eV (1% of their mean size) and at most 0.11 eV. In one more the two cells' lowest sites were unlike structures, 1.1 eV apart."], "meanings": "An adsorption energy is from the clean slab and the free atom, and is negative where the atom binds. A barrier for hopping is the highest saddle on the lowest route that was found from the adatom's lowest site to a copy of it, less that site's energy. A structure counts as rearranged, and not as a site, if an atom of the slab has left its place, or if the adatom lies over 2 Å below where it would touch the slab from above (by covalent radii).", "energies_eV": {"barrier for hopping, in the easiest direction": {"r²SCAN+rVV10": 0.378, "PBEsol": 0.396, "RPBE": 0.294}, "adsorption energy": {"r²SCAN+rVV10": -2.842, "PBEsol": -2.762, "RPBE": -1.918}}, "agreement_between_methods": ["The barrier for hopping spans 0.102 eV among these 3 methods, or 29% of their mean size.", "The adsorption energy spans 0.924 eV among these 3 methods, or 37% of their mean size.", "They agree on the sign of each energy that more than one of them gives."], "rates_per_second": {"about": "At 25, 100, 250 and 400 °C, for crossing one copy of that saddle from the site that its barrier counts from, by transition-state theory with no tunnelling or recrossing. Every method takes r²SCAN+rVV10's prefactors, which treat the adatom alone, on a held slab, as a quantum harmonic oscillator. The prefactors haven't been checked against measurements, and an error of 0.1 eV in a barrier changes a rate 49-fold at 25 °C and 5.6-fold at 400 °C.", "hopping, in the easiest direction": {"prefactor": "2.2e12, 2.2e12, 2.2e12, 2.2e12 (from vibrations of 2.2, 2.2 and 3.9 THz at the site, and 2.2 and 4.1 THz across the saddle)", "r²SCAN+rVV10": "9.0e5, 1.7e7, 5.0e8, 3.3e9", "PBEsol": "4.5e5, 9.9e6, 3.4e8, 2.4e9", "RPBE": "2.4e7, 2.4e8, 3.2e9, 1.4e10", "fastest_over_slowest": "53, 24, 9.6, 5.8"}}, "routes_in_r²SCAN+rVV10": {"barrier for hopping, in the easiest direction": "Routes of this height span the whole plane. On the corrected potential one of them has 1 move, of 2.4 Å, and advances by (0.0, -2.4) Å."}, "sites_and_saddles_in_r²SCAN+rVV10": {"lowest site": {"place": "a fourfold hollow", "nearest_neighbours_A": "4 Cu at 2.58", "height_over_the_clean_slab's_outermost_atom_A": 1.93, "most_displaced_atom_of_the_slab": "Cu, by 0.03 Å", "adatom's_Bader_charge_e": -0.04, "adatom's_Hirshfeld_moment_muB": 0.0, "change_in_the_work_function_eV": -0.32, "atoms_around_the_adatom_A": "Ag 0.00 0.00 0.00; Cu 1.23 -1.23 -1.90; Cu -1.23 -1.23 -1.90; Cu 1.23 1.23 -1.91; Cu -1.23 1.23 -1.90; Cu 0.00 0.00 -3.76"}, "saddle of the hop": {"energy_over_the_lowest_site_eV": 0.378, "place": "a bridge", "nearest_neighbours_A": "2 Cu at 2.47", "height_over_the_clean_slab's_outermost_atom_A": 2.08, "most_displaced_atom_of_the_slab": "Cu, by 0.06 Å", "adatom's_Bader_charge_e": 0.0, "adatom's_Hirshfeld_moment_muB": 0.0, "change_in_the_work_function_eV": -0.37, "adatom's_rough_share_of_the_motion_along_the_path": 0.95, "atoms_around_the_adatom_A": "Ag 0.00 0.00 0.00; Cu 1.25 0.00 -2.13; Cu -1.25 0.00 -2.13; Cu -1.22 2.42 -2.04; Cu 1.22 2.42 -2.04; Cu -1.22 -2.42 -2.04; Cu 1.22 -2.42 -2.04; Cu 0.00 1.23 -3.92; Cu 0.00 -1.23 -3.92"}}, "clean_surface": {"work_function_eV": {"r²SCAN+rVV10": 4.7, "PBEsol": 4.73, "RPBE": 4.38}, "top_layer's_d_band_centre_from_the_Fermi_level_eV": {"r²SCAN+rVV10": {"Cu": -2.59}}}, "free_atom": {"moment_muB": {"r²SCAN+rVV10": 1.0, "PBEsol": 1.0, "RPBE": 1.0}}, "run_times": ["r²SCAN+rVV10 relaxation of a bulk metal in the DFT code (1 atoms): 8 s on 8 vCPUs (AMD EPYC).", "r²SCAN+rVV10 relaxation of a clean slab (80 atoms): 342 s on 16 vCPUs (AMD EPYC).", "search for sites and paths on the learned potential PET-MAD-S v1.6.0 (81 atoms): 129 s on 8 vCPUs (AMD EPYC).", "r²SCAN+rVV10 single points that steer the search in the DFT code (81 atoms): 14 s on one H100.", "search for sites and paths on the learned potential PET-MAD-S v1.6.0, corrected to the DFT points so far, 2 runs (81 atoms): 115 to 195 s each on 8 vCPUs (AMD EPYC, Intel Xeon).", "r²SCAN+rVV10 points that settle a minimum, and its search for lower states, in the DFT code (81 atoms): 35 s on one H100.", "r²SCAN+rVV10 points that settle a saddle, and its search for lower states, in the DFT code (81 atoms): 37 s on one H100.", "r²SCAN+rVV10 single point of a clean slab, with the search for lower states, in the DFT code (80 atoms): 438 s on 16 vCPUs (AMD EPYC).", "r²SCAN+rVV10 states of a free atom in the DFT code (1 atoms): 28 s on 8 vCPUs (AMD EPYC).", "r²SCAN+rVV10 single points for the adatom's vibrations in the DFT code, 2 runs (81 atoms): 20 to 29 s each on one H100.", "PBEsol relaxation of a bulk metal in the DFT code (1 atoms): 7 s on 8 vCPUs (AMD EPYC).", "PBEsol relaxation of a clean slab, 2 runs (80 atoms): 25 to 311 s each on 16 vCPUs (AMD EPYC).", "PBEsol single point of a clean slab, with the search for lower states, in the DFT code (80 atoms): 374 s on 16 vCPUs (AMD EPYC).", "PBEsol states of a free atom in the DFT code (1 atoms): 9 s on 8 vCPUs (AMD EPYC).", "PBEsol points that settle a minimum, and its search for lower states, in the DFT code (81 atoms): 26 s on one H100.", "PBEsol points that settle a saddle, and its search for lower states, in the DFT code (81 atoms): 33 s on one H100.", "RPBE relaxation of a bulk metal in the DFT code (1 atoms): 6 s on 8 vCPUs (AMD EPYC).", "RPBE relaxation of a clean slab, 2 runs (80 atoms): 24 to 335 s each on 16 vCPUs (AMD EPYC).", "RPBE single point of a clean slab, with the search for lower states, in the DFT code (80 atoms): 317 s on 16 vCPUs (AMD EPYC).", "RPBE states of a free atom in the DFT code (1 atoms): 10 s on 8 vCPUs (AMD EPYC).", "RPBE points that settle a minimum, and its search for lower states, in the DFT code (81 atoms): 35 s on one H100.", "RPBE points that settle a saddle, and its search for lower states, in the DFT code (81 atoms): 34 s on one H100."]}